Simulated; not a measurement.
{"formula": "Sr2AgAu6Ga", "space_group": "C2/m", "property": "orbital make-up of the electronic states", "method": {"name": "r²SCAN, with Löwdin's projections of the states", "program": "our DFT code", "known_error": "In our tests on 61 crystals, our DFT code and VASP agreed within 0.05 eV on a centre and 1 point on a share nine times in ten, but another choice of orbitals often changes a share by 10 to 60% of itself, and typically moves a centre by 0.1 eV, or by 0.3 for an early metal's d and 0.7 for a metal's p."}, "notes": ["Our DFT code projects the states on free atoms' orbitals, made orthogonal by Löwdin's method, and our own script averages over energy, so counts and shares are approximate.", "A shell's centre is the mean energy of the middle 80% of its filled states, over all its element's atoms, and its marks are the means around their 10% and 90% points. Its count includes its share of the bonds, so a formally empty shell has one too.", "Energies are from the Fermi level, and states are counted down to −12 eV, or −17 for Ga 4s and Ga 4p. A shell may have gaps between its marks, so its centre is a mean and needn't be a level. Weight in a distant band can pull a mark far out, and the centre too.", "Densities of states are of both spins, and are converged to about 5%, except beside narrow peaks and in dips. Those at the Fermi level are averaged over about 0.1 eV, so beside a steep edge they take in its tail.", "The empty d shell of Sr is projected on for the shares, and not for the counts.", "The d shell of Sr is wide enough to take in part of the neighbours' states, so its weight at the Fermi level can be too high.", "These states are calculated without spin–orbit coupling, which would split Au 5d."], "caution": "Some of these results are doubtful; see the notes after them.", "values": {"filled_shells": {"Ag 4d": {"electrons_per_atom": 9.9, "centre_eV": -4.85, "lower_mark_eV": -6.2, "upper_mark_eV": -3.4}, "Au 5d": {"electrons_per_atom": 9.8, "centre_eV": -4.63, "lower_mark_eV": -6.2, "upper_mark_eV": -3.2}, "Ga 4s": {"electrons_per_atom": 1.5, "centre_eV": -6.87, "lower_mark_eV": -9.2, "upper_mark_eV": -1.2}, "Ga 4p": {"electrons_per_atom": 2.7, "centre_eV": -3.46, "lower_mark_eV": -7.0, "upper_mark_eV": -0.5}}, "states_at_the_fermi_level_per_eV_per_atom": 0.31, "mean_states_per_eV_per_atom_in_ranges_from_the_fermi_level": {"−1.5 to 0 eV": 0.28, "−0.3 to 0 eV": 0.32, "0 to 0.3 eV": 0.35, "0 to 1.5 eV": 0.41}, "shares_at_the_fermi_level_percent": {"Sr 4d": 23, "Au 5d": 14, "Ga 4p": 14, "Ga 4s": 4, "Ag 4d": 2, "the rest": 43}, "states_at_the_fermi_level_per_eV_per_atom_of_its_element": {"Sr 4d": 0.36, "Ag 4d": 0.05, "Au 5d": 0.074, "Ga 4s": 0.12, "Ga 4p": 0.44}}, "structure": {"cell": {"a": 12.663, "b": 5.506, "c": 9.093, "beta": 131.75}, "sites": [["Sr", "4i", 0.264, 0, 0.8105], ["Ag", "2a", 0, 0, 0], ["Au", "4i", 0.2497, 0, 0.3916], ["Au", "8j", -0.0026, 0.2485, 0.7354], ["Ga", "2d", 0, 0.5, 0.5]], "relaxed_in": "r²SCAN", "starting_structure": "a calculated one from the Alexandria database"}, "ground_state": {"method": "r²SCAN", "program": "our DFT code", "energy_above_hull_meV_per_atom": 84, "magnetic_order": "none"}, "notes_on_the_results": {"notes": ["Within 1.5 eV of the Fermi level the density of states, per eV and atom and averaged over about 0.1 eV, is highest (0.54) at the upper end of that range. Within 1.5 eV of the Fermi level it is lowest (0.19) at −1.05 eV.", "The rest of the states lies in shells that aren't named, such as most elements' outer s, or in no orbital, as between the atoms. At the Fermi level it is so large that the named shells are a poor description. Most metals' empty p shells aren't projected on, so their neighbours' counts and shares take in part of that weight."]}, "run_times": {"this_property": ["Our DFT code, r²SCAN single point with density of states, 2 runs (10 atoms, 8×8×8 k-mesh, 14×14×14 k-mesh for the density of states): 2.4 to 3.5 min each on 16 vCPUs (Intel Xeon).", "Of these, the runs added for the analysis of the shells (methods run: r²SCAN) used 56 vCPU-minutes.", "Of these, the runs added for the analysis of the Fermi level (methods run: r²SCAN) used 39 vCPU-minutes.", "A calculation may also rest on runs that weren't added for it."]}}